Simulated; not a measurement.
{"formula": "NiF2", "space_group": "P4_2/mnm", "property": "the formation energy and the cohesive energy", "method": {"name": "the RPA on formation and cohesion, starting from the crystal as relaxed in r²SCAN+U (U = 2.4 eV on Ni)", "program": "VASP 6.6.1", "as_run": ["VASP calculated the energy by the RPA, with exact exchange, on r²SCAN's orbitals, for the structure that r²SCAN+U relaxed, and moved no atom."], "by_quantity": ["formation energy: RPA; from ferromagnetic fcc Ni and F₂ molecules", "cohesive energy: RPA"], "in_general": "Exact exchange plus correlation in the random-phase approximation (RPA), on r²SCAN's orbitals, for the relaxed crystal, its elements and most free atoms, without vibrations. It takes metals and magnets. In our tests it missed 41 measured formation enthalpies by 0.05 eV per atom on average, and r²SCAN by 0.07. Twelve light insulators' cohesive energies were 0.1 to 0.4 eV per atom below the measurements in Goldzak et al. (2022). VASP gives the exchange and correlation energies. In a second check, our DFT code repeats them for the crystal and most elements, but no free atom. Our own scripts combine and extrapolate runs with several cutoffs, k-meshes, boxes and frozen cores.", "caveats": ["In our tests on six magnetic compounds with O, S or F and no f element, VASP's RPA missed the measured formation enthalpies by 0.05 eV per atom on average (r²SCAN by 0.08), and bound NiO 0.12 too weakly.", "The error is judged from the changes with the k-mesh and from tests against a second program. The cohesive energy's error also has an allowance for the free atoms, which is largest, and partly a guess, for an open d shell. Both errors leave out the RPA's own error.", "The RPA's orbitals, r²SCAN's and not PBEsol's, were chosen here partly because they matched measured energies and volumes slightly better, in tests that may have included this crystal."]}, "notes": ["VASP calculated the energy by the RPA, with exact exchange, on r²SCAN's orbitals, for the structure that r²SCAN+U relaxed, and moved no atom.", "In our tests on six magnetic compounds with O, S or F and no f element, VASP's RPA missed the measured formation enthalpies by 0.05 eV per atom on average (r²SCAN by 0.08), and bound NiO 0.12 too weakly. Our DFT code's RPA bound NiO and MnO 0.03 and 0.09 more weakly than VASP's did, so a formation energy's error allows 0.03 eV for each μB.", "The error is judged from the changes with the k-mesh and from tests against a second program. The cohesive energy's error also has an allowance for the free atoms, which is largest, and partly a guess, for an open d shell. Both errors leave out the RPA's own error. The calculations went as far as 80 k-points for NiF₂."], "values": {"formation_energy_by_the_RPA_in_eV_per_atom": "-2.13 (from ferromagnetic fcc Ni and F₂ molecules)", "cohesive_energy_by_the_RPA_in_eV_per_atom": 4.03}, "structure": {"cell": {"a": 4.663, "c": 3.072}, "sites": [["Ni", "2a", 0, 0, 0], ["F", "4f", 0.303, 0.303, 0]], "relaxed_in": "r²SCAN+U (U = 2.4 eV on Ni)", "starting_structure": "a measured one from the Crystallography Open Database"}, "notes_on_the_results": {"notes": ["Formation energy by the RPA: −2.13 ± 0.04 eV per atom, from ferromagnetic fcc Ni (space group Fm-3m) and F₂ molecules, whose energies were found beforehand. r²SCAN makes the moments of metallic Ni too large, so the magnetic part of its energy is the RPA's on PBEsol's orbitals, which in VASP changes the metal's energy by only 0.001 eV for each Ni atom. Solid Ni is as r²SCAN+rVV10 relaxed it.", "r²SCAN+U itself gives a formation energy of −2.309 eV per atom, from Ni's fitted energy and F₂'s fitted energy.", "Cohesive energy by the RPA: 4.03 ± 0.21 eV per atom, from free atoms, without zero-point motion. For comparison, it gives 4.3 ± 0.6 for ferromagnetic fcc Ni and 0.72 for F₂ molecules, in eV per atom.", "On the same structure as the RPA, exact exchange alone gives 3.3 eV per atom.", "NiF₂ was run with spin, in the magnetic order that it was relaxed in, and r²SCAN's orbitals give it up to 1.8 μB on an atom."], "on_the_method": {"uncertainty_of_the_calculation": {"formation energy": "0.04 eV per atom", "cohesive energy": "0.21 eV per atom"}}}, "run_times": {"this_calculation": ["Choice of k-meshes: 1 s on 4 vCPUs (Intel Xeon).", "VASP, r²SCAN ground state, 2 runs (6 atoms, spin-polarised): 24 s (12 k-points) and 2.5 min (432 k-points) on 16 vCPUs.", "VASP, RPA@r²SCAN total energy with its ground state (6 atoms, 12 k-points, 540 eV cutoff, all bands, 360 eV response cutoff, spin-polarised): 18 min on 32 vCPUs (Intel Xeon).", "VASP, RPA@r²SCAN total energy at reduced cutoffs with its ground state, 2 runs (6 atoms, 400 eV cutoff, bands to 220 eV, 150 eV response cutoff, spin-polarised): 2.1 min (12 k-points) and 5.9 min (36 k-points) on 16 vCPUs.", "VASP, RPA@r²SCAN total energy at reduced cutoffs with its ground state (6 atoms, 80 k-points, 400 eV cutoff, bands to 220 eV, 150 eV response cutoff, spin-polarised): 18 min on 32 vCPUs (AMD EPYC).", "Together these used 22 vCPU-hours."]}}